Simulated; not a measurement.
{"formula": "Sr3ZnON2", "space_group": "P4/mmm", "property": "refractive index and optical absorption", "method": {"name": "r²SCAN by independent particles, moved to HSE06's gap, without excitons, local fields, phonons or spin–orbit coupling", "program": "dft", "known_error": "In our tests on 54 crystals with direct gaps over 1.2 eV, it missed the refractive index measured below the gap by 3% on average, while Abbe numbers were about a quarter too high, and absorption near the edge was often only half the measured."}, "notes": ["The onsets share the error of HSE06's gap. In our tests on 150 semiconductors to which it gave 1 to 4 eV, HSE06 missed the measured gap by 0.3 eV on average, and was up to about 1 eV too narrow in ionic ones.", "The remaining notes are on the crystal's structure and ground state.", "The gap in r²SCAN is typically 20 to 30% too narrow, by our tests."], "caution": "Some of these results are doubtful; see the notes after them.", "values": {"refractive_index_at_long_wavelengths": 2.24, "electronic_permittivity": 5.03, "refractive_index_at_589_nm": 2.49, "refractive_index_at_589_nm_by_polarisation": {"across c": 2.22, "along c": 2.95}, "birefringence_at_long_wavelengths": 0.428, "birefringence_at_589_nm": 0.733, "abbe_number": null, "onset_of_direct_absorption_at_1_per_μm_eV": 2.3, "onset_above_band_gap_eV": 0.44, "onset_of_direct_absorption_at_10_per_μm_eV": 2.76, "direct_absorption_at_589_nm_per_μm": 0.018, "efficiency_of_an_ideal_solar_cell_0.5_μm_thick_by_direct_absorption_percent": 13.0}, "structure": {"cell": {"a": 3.802, "c": 8.908}, "sites": [["Sr", "1a", 0, 0, 0], ["Sr", "2h", 0.5, 0.5, 0.2751], ["Zn", "1b", 0, 0, 0.5], ["O", "1c", 0.5, 0.5, 0], ["N", "2g", 0, 0, 0.2952]], "relaxed_in": "r²SCAN", "starting_structure": "a calculated one, made by putting other elements into a structure from the Materials Project or the Crystallography Open Database and relaxing it with the learned potential PET-OMat"}, "ground_state": {"method": "r²SCAN", "program": "dft", "energy_above_hull_meV_per_atom": 10, "magnetic_order": "none"}, "notes_on_the_results": {"notes": ["Every transition is moved up by 0.57 eV, which makes the least direct gap 1.95 eV, as in HSE06. The band gap in HSE06 is 1.86 eV, and without phonons nothing is absorbed between the two.", "The transition across r²SCAN's least direct gap, at Γ, is forbidden or nearly so: its Kane energy 2|p|²/m is under 0.01 eV. The first transition at that point whose mean Kane energy is 1 eV or more lies 0.68 eV higher.", "Direct absorption that is under 1 per μm, but can still matter in a thick piece, begins at the least direct gap of 1.95 eV.", "Some polarisation reaches 1 per μm at 2.28 eV, and at 2.57 eV all of them do, a spread of 0.29 eV. By axis, it is first reached at 2.57 eV across c and 2.28 eV along c.", "Up to 9 eV, the mean ε₂, smoothed, has peaks of 5.7 at 3.7 eV, 4.8 at 5.3 eV, 4.5 at 5.9 eV and 4.0 at 7.4 eV.", "Light of 589 nm lies above the direct gap, so the index there is the real part of a complex one, which we haven't tested and which can change fast with the wavelength. The mean index rises by 0.2579 from 656 to 486 nm, for an Abbe number of 5.8, which doesn't count, since the crystal absorbs at or near those wavelengths.", "Sunlight (AM1.5G) offers 18.0 mA/cm² above the band gap of 1.86 eV, of which a film 500 nm thick on a mirror, with no reflection at its front, absorbs 9.2 by direct transitions. With only the radiative loss of a perfect absorber with that gap, a film's efficiency would be 13.0%."]}, "run_times": {"this_property": ["HSE06 single point with band energies (7 atoms, 147 k-points, bands at 7 k-points): 15 s on 16 vCPUs (AMD EPYC).", "r²SCAN single point with independent-particle optics, 2 runs (7 atoms, 128 k-points): 9 s (1 k-point for the optics, 26 empty bands) and 56 s (41 empty bands) on 4 vCPUs (AMD EPYC).", "Together these used 8.3 vCPU-minutes."]}}